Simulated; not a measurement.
{"formula": "Nb2Cr2C3", "space_group": "C2/m", "property": "orbital make-up of the electronic states", "method": {"name": "r²SCAN, with Löwdin's projections of the states", "program": "our DFT code", "known_error": "In our tests on 61 crystals, our DFT code and VASP agreed within 0.05 eV on a centre and 1 point on a share nine times in ten, but another choice of orbitals often changes a share by 10 to 60% of itself, and typically moves a centre by 0.1 eV, or by 0.3 for an early metal's d and 0.7 for a metal's p."}, "notes": ["Our DFT code projects the states on free atoms' orbitals, made orthogonal by Löwdin's method, and our own script averages over energy, so counts and shares are approximate.", "A shell's centre is the mean energy of the middle 80% of its filled states, over all its element's atoms, and its marks are the means around their 10% and 90% points. Its count includes its share of the bonds, so a formally empty shell has one too.", "Energies are from the Fermi level, and states are counted down to −17 eV. A shell may have gaps between its marks, so its centre is a mean and needn't be a level. Weight in a distant band can pull a mark far out, and the centre too.", "Densities of states are of both spins, and are converged to about 5%, except beside narrow peaks and in dips. Those at the Fermi level are averaged over about 0.1 eV, so beside a steep edge they take in its tail.", "The rest of the states lies in shells that aren't named, such as most elements' outer s, or in no orbital, as between the atoms. Most metals' empty p shells aren't projected on, so their neighbours' counts and shares take in part of that weight.", "The remaining notes are on the crystal's structure and ground state.", "r²SCAN can give a metal moments that are too large, or that the real one lacks, and can choose the wrong order."], "values": {"filled_shells": {"Nb 4d": {"electrons_per_atom": 4.0, "centre_eV": null, "lower_mark_eV": null, "upper_mark_eV": -0.9}, "Cr 3d": {"electrons_per_atom": 5.0, "centre_eV": -2.85, "lower_mark_eV": -6.9, "upper_mark_eV": -0.6}, "C 2p": {"electrons_per_atom": 3.2, "centre_eV": -4.73, "lower_mark_eV": -6.5, "upper_mark_eV": -2.8}}, "states_at_the_fermi_level_per_eV_per_atom": 0.3, "mean_states_per_eV_per_atom_in_ranges_from_the_fermi_level": {"−1.5 to 0 eV": 0.47, "−0.3 to 0 eV": 0.35, "0 to 0.3 eV": 0.45, "0 to 1.5 eV": 0.56}, "shares_at_the_fermi_level_percent": {"Cr 3d": 55, "Nb 4d": 34, "C 2p": 8, "the rest": 3}, "states_at_the_fermi_level_per_eV_per_atom_of_its_element": {"Nb 4d": 0.36, "Cr 3d": 0.59, "C 2p": 0.054}}, "structure": {"cell": {"a": 10.358, "b": 3.085, "c": 5.13, "beta": 108.28}, "sites": [["Nb", "4i", 0.387, 0, 0.1561], ["Cr", "4i", 0.1542, 0, 0.3408], ["C", "2a", 0, 0, 0], ["C", "4i", 0.2456, 0, 0.7432]], "relaxed_in": "r²SCAN", "starting_structure": "a calculated one from the Alexandria database"}, "ground_state": {"method": "r²SCAN", "program": "our DFT code", "energy_above_hull_meV_per_atom": 0, "magnetic_order": "antiferromagnetic"}, "notes_on_the_results": {"notes": ["Part of Nb 4d lies far down, among the s bands, which pull its lower mark down to −9.5 eV, and can pull its centre too, which comes out at −3.91 eV, so neither is given as a value.", "Within 1.5 eV of the Fermi level the density of states, per eV and atom and averaged over about 0.1 eV, is highest (0.70) at +1.20 eV. Within 1.5 eV of the Fermi level it is lowest (0.29) at −0.05 eV."]}, "run_times": {"this_property": ["Our DFT code, r²SCAN single point with density of states (14 atoms, 336 k-points, 1,911-point k-mesh for the density of states, spin-polarised): 76 s on 16 vCPUs (AMD EPYC)."]}}